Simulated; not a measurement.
{"formula": "KC8", "space_group": "Fddd", "property": "phonon-limited electrical resistivity", "method": {"name": "Harmonic phonons and their coupling to the electrons by linear response in r²SCAN, without spin–orbit coupling, and then the Boltzmann equation, whose result our own script scales to the converged plasma energy", "program": "dft", "known_error": "In our tests it gave 0.35 to 1.6 times the measured resistivities of 37 compounds, and typically 0.85 times."}, "notes": ["The mesh of phonons stands for a supercell 13 Å wide. The electrons' smearing of 0.4 eV, with which the phonons were calculated, can hide a weak charge-density wave. For the sums over the Fermi surface, the phonons and their coupling were interpolated onto a much denser mesh.", "The resistivity that is given without an axis is the inverse of the conductivity's mean over directions, the mean free path is a mean too, and the plasma energy a root mean square.", "In our tests on 20 superconductors, λ in r²SCAN was typically 1.5 times the value inferred from experiment."], "caution": "Some of these results are doubtful; see the notes after them.", "structure": {"origin_choice": 2, "cell": {"a": 4.952, "b": 8.578, "c": 21.233}, "sites": [["K", "8a", 0.125, 0.125, 0.125], ["C", "32h", 0.1249, 0.2917, 0.5012], ["C", "32h", 0.1248, 0.2917, 1]], "relaxed_in": "r²SCAN", "starting_structure": "a calculated one from the Materials Project"}, "values": {"resistivity_300K_microohm_cm": 11, "resistivity_by_axis_300K_microohm_cm": {"a": 7.1, "b": 7.2, "c": 240}, "resistivity_rise_300K_percent_per_K": 0.57, "resistivity_77K_microohm_cm": 1.3, "resistivity_of_8nm_wire_along_best_of_three_axes_300K_microohm_cm": 13, "current_weighted_mean_free_path_300K_nm": 20, "drude_lifetime_300K_fs": 27, "electronic_thermal_conductivity_by_wiedemann_franz_300K_W_per_m_K": 70, "plasma_energy_eV": 4.2, "plasma_energy_by_axis_eV": {"a": 5.0, "b": 5.1, "c": 0.94}, "root_mean_square_fermi_speed_1e6_m_per_s": 0.63, "states_of_both_spins_at_fermi_level_per_eV_per_atom": 0.21, "electron_phonon_coupling_lambda": 0.43, "transport_electron_phonon_coupling": 0.46, "phonon_energy_below_which_half_of_the_transport_coupling_lies_meV": 130, "phonon_energy_below_which_half_of_the_resistivity_at_77K_lies_meV": 7.9}, "measured": ["Measured: electron–phonon coupling constant 0.3 (by McMillan's formula, from measured Tc and Debye temperature, Coulomb pseudopotential 0.1 assumed).", "Measured: plasma energy 5.8 eV (unscreened, graphite intercalation compound, EELS).", "Measured: plasma energy 4.65 eV (in the basal plane, reflectivity).", "Measured: plasma energy 2 eV (single crystal, along c, approximate, effective Drude value, E parallel to c, polarized optical reflectance).", "Measured: plasma energy 4.5 eV (single crystal, in the basal plane, effective Drude value, E perpendicular to c, polarized optical reflectance).", "Measured: plasma energy 4.6 eV (in the basal plane, effective value, stage-1 graphite intercalation compound, E perpendicular to c, optical reflectance).", "Measured: resistivity 9.09 μΩ cm (along a, 298 K, conductivity, stage 1 intercalated graphite).", "Measured: resistivity 10 μΩ cm (in the basal plane, 300 K, stage 1).", "Measured: resistivity 526 μΩ cm (stage-1 graphite intercalation compound, along c, 298 K, conductivity).", "Measured: resistivity 9.09 μΩ cm (stage 1 graphite intercalation compound, in the basal plane).", "Measured: resistivity 515 μΩ cm (along c, conductivity, first-stage graphite intercalation compound).", "Measured: resistivity 9.09 μΩ cm (stage-1 graphite intercalation compound, in the basal plane, 298 K, conductivity)."], "ground_state": {"method": "r²SCAN", "program": "dft", "energy_above_hull_meV_per_atom": 0, "magnetic_order": "none"}, "notes_on_the_results": {"notes": ["In μΩ cm, the resistivity is 1207 times the transport coupling, λ_tr, over the square of the plasma energy in eV, times 0.42 for how fully 300 K excites the phonons, and times 0.79 for the rest: the current favours the states that scatter least, and the bands change within kT of the Fermi level. The rise with temperature and the value at 77 K are by Ziman's formula, which at 77 K lay 10 to 80% above the full Boltzmann equation in our tests.", "The wire is a square one along a, the best of three directions at right angles, whose walls scatter every electron diffusely. Wires in other directions may differ: in our two tests on cubic metals, they gave up to 7% more in NiAl, and about twice as much in ReO₃.", "The mean free path isn't scaled to the converged plasma energy, and its convergence with the mesh for the Fermi surface wasn't checked. With an eighth of the points on the mesh for the Fermi surface, the resistivity comes out within 1%, and the wire's differs by 1%. The full mesh's density of states is within 3% of the converged one. The phonons' own mesh wasn't refined. The phonons were calculated directly at none of the wavevectors that would double the primitive cell, so an instability there could be missed."]}, "run_times": {"this_property": ["r²SCAN single point (18 atoms, 48 k-points): 15 s on 4 vCPUs (Intel Xeon).", "r²SCAN single point (18 atoms, 400 k-points): 7 s on 16 vCPUs (AMD EPYC).", "r²SCAN relaxation (18 atoms, 243 k-points, 3 steps): 10 s on 16 vCPUs (Intel Xeon).", "r²SCAN DFPT electron–phonon coupling with its ground state, Boltzmann resistivity and Eliashberg equations (18 atoms, 243 k-points, 9-point q-mesh, 4,608-point fine k- and q-mesh): 2.6 h on 60 vCPUs (Intel Xeon).", "Together these used 156 vCPU-hours."]}}